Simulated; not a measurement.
{"material": "amorphous Zr₇₇Al₂₃ oxynitride with 28% N", "nominal_atomic_percent": {"Al": 8.67, "N": 17.45, "O": 44.87, "Zr": 29.02}, "how_its_cells_were_made": "The learned potential PET-MAD-S 1.6 cooled 6 melts of about 100 atoms (starting temperature 3700 to 4000 K) at 83 to 250 K/ps, with its pressure corrected to DFT's, to 45% of their starting temperature, and then to 300 K in a few ps. VASP, in r²SCAN+rVV10 without spin, then relaxed each glass's atoms and volume at 0 K. Springs kept the hot anions from pairing. So fast a quench leaves more disorder than a real glass has, and the composition may really crystallise or unmix.", "cell": "Number 2 of 6. One cell's values scatter about the glass's.", "atoms_in_the_cell": {"Al": 8, "N": 18, "O": 45, "Zr": 30}, "structure": {"method": "A learned potential's quench, last relaxed in r²SCAN+rVV10 by our DFT code.", "cubic_cell_side_angstrom": 10.816, "positions_angstrom": {"Al": [[8.19, 8.21, 5.2], [7.22, 10.68, 1.68], [10.11, 9.63, 6.79], [5.39, 1.37, 7.48], [7.5, 0.41, 5.98], [10.42, 0.37, 2.42], [5.59, 4.33, 7.61], [0.77, 4.61, 5.72]], "N": [[2.16, 10.52, 9.43], [3.43, 9.71, 3.96], [9.76, 3.68, 9.93], [1.3, 2.88, 6.41], [10.11, 4.1, 4.69], [4.97, 8.29, 7.57], [10.62, 5.37, 7.12], [7.44, 4.78, 7.91], [1.33, 5.15, 9.49], [9.25, 6.73, 1.21], [4.57, 4.54, 0.69], [1.64, 7.78, 3.55], [4.85, 5.9, 9.12], [7.41, 4.92, 4.51], [1.94, 3.32, 1.34], [8.94, 0.89, 9.76], [4.52, 4.61, 4.23], [8.63, 9.85, 5.83]], "O": [[5.78, 2.8, 8.75], [1.44, 7.8, 0.91], [3.69, 4.35, 7.53], [7.27, 1.1, 7.66], [0.35, 5.64, 2.38], [10.35, 9.23, 8.51], [6.73, 6.19, 2.28], [6.44, 8.18, 4.81], [5.72, 0.21, 5.93], [5.56, 2.98, 6.27], [5.62, 5.85, 6.53], [2.87, 10.53, 1.45], [3.81, 2.03, 4.08], [0.11, 9.8, 3.31], [2.1, 5.81, 5.96], [0.82, 1.72, 9.07], [6.69, 1.02, 0.42], [2.03, 4.14, 4.07], [7.33, 9.41, 0.49], [7.35, 3.43, 10.7], [0.38, 8.3, 6.26], [7.61, 8.79, 8.77], [9.45, 3.81, 1.82], [4.12, 6.84, 2.5], [10.1, 9.33, 0.66], [5.15, 0.03, 8.87], [7.07, 6.75, 10.24], [0.08, 1.67, 3.54], [9.99, 6.76, 9.53], [3.5, 2.57, 9.81], [6.07, 10.52, 2.93], [4.08, 1.79, 1.32], [4.27, 8.23, 0.12], [9.41, 2.93, 7.2], [2.83, 9.87, 6.57], [8.01, 1.85, 5.03], [0.27, 1.04, 0.9], [3.67, 1.61, 7.04], [0.34, 0.23, 6.27], [3.98, 7.29, 5.17], [2.44, 7.62, 8.4], [5.95, 2.88, 2.48], [8.21, 7.06, 6.6], [9.15, 7.32, 3.92], [8.72, 0.69, 2.1]], "Zr": [[10.57, 5.3, 0.13], [1.54, 9.39, 4.84], [4.26, 0.42, 2.94], [8.71, 5.57, 2.89], [2.32, 1.44, 0.24], [0.33, 3.64, 8.38], [5.44, 6.44, 0.55], [1.96, 0.75, 7.54], [2.71, 6.17, 4.01], [4.76, 9.24, 5.66], [8.8, 2.22, 0.57], [6.43, 3.15, 4.37], [8.0, 2.99, 8.66], [3.79, 3.58, 2.45], [5.78, 6.29, 4.16], [3.75, 6.52, 7.16], [3.35, 3.22, 5.74], [2.98, 8.51, 1.87], [0.49, 7.07, 8.04], [10.14, 2.12, 5.41], [0.5, 3.59, 2.78], [6.63, 6.98, 8.17], [10.72, 10.64, 9.95], [3.72, 9.14, 9.13], [3.31, 4.59, 9.73], [8.71, 8.01, 10.56], [10.73, 7.9, 2.28], [8.71, 5.11, 6.31], [5.49, 2.68, 0.05], [7.12, 10.58, 9.46]]}}, "density": {"method": "The volume that VASP's r²SCAN+rVV10 gave after the learned potential's quench.", "known_error": "It was 4% from the measured density (root mean square) in 45 oxide glasses and dense films.", "g_per_cm3": 5.15}, "thermal_conductivity": {"method": "Calculated by the harmonic theory of Allen and Feldman, in r²SCAN+rVV10 without spin, by our plane-wave PAW DFT code. That relaxed the cell's atoms again at its volume, to 0.003 eV/Å, and found its force constants by perturbation theory, at 500 eV and Γ. They were interpolated to 4×4×4 wavevectors, with the long-ranged forces of the Born charges. A mode's diffusivity sums its couplings to the others by the heat flux, and we gave that sum's delta function a Gaussian's standard deviation of 1.2 meV, which is four spacings of the lower half of the modes. The modes have Bose–Einstein statistics, and the structure is frozen at every temperature. Anharmonicity, the long free paths of sound waves, any electrons' heat and a film's interfaces are left out.", "known_error": "It usually reads low, and it failed its check on films. For about 55 bulk oxide glasses at room temperature, it gave a median 0.8 of the measured value, and 0.65 to 1.1 for eight in ten. About a quarter of those were measured as diffusivities, which we multiplied by our own heat capacities. For 19 oxide and nitride films the median was 0.8 too, but that range was 0.5 to 1.6, and it predicted the changes between one laboratory's films no better than assuming none. In–Zn and In–Ga–Zn oxides read 0.45 to 0.75, and no oxide of Hf or Zr could be checked. Other temperatures are nearly unchecked, and the cold values can be much lower still, as Si₃N₄'s was at 100 K.", "at_300_k_w_per_m_k": 1.01, "along_x_y_and_z_at_300_k_w_per_m_k": [1.08, 0.964, 0.997], "by_temperature_w_per_m_k": {"100 K": 0.475, "150 K": 0.68, "200 K": 0.83, "250 K": 0.937, "300 K": 1.01, "400 K": 1.11, "500 K": 1.16, "600 K": 1.19}}, "dielectric_response": {"method": "Perturbation theory in r²SCAN+rVV10 by our DFT code, on a shifted 2×2×2 mesh, with the ions' part from the harmonic modes at Γ. One soft mode can dominate that part in a cell.", "known_error": "These weren't themselves checked against measurements. In 356 oxide cells both constants were a median 2% above those of a method in VASP, whose static constant erred by about 25% against measured oxides. That one was 1.6 to 1.8 times too high for five of nine films with much La or Zr, and only 0.4 to 0.6 of the four highest measured constants, those of Nb₂O₅, SrTa₂O₆, LaLuO₃ and a bismuth borate.", "electronic_dielectric_constant": 5.32, "static_dielectric_constant": 25.4, "mean_born_charges_e": {"Al": 2.98, "N": -3.26, "O": -2.55, "Zr": 4.99}}, "notes_on_the_results": {"remarks": ["1 of the 6 melts showed Bragg peaks at first, and ended amorphous only when cooled again, faster."]}, "run_times": ["r²SCAN+rVV10 relaxation, perturbation theory with a field and Allen–Feldman sums in our DFT code (101 atoms): 508 s on 16 vCPUs (AMD EPYC)."]}